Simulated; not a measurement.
{"material": "amorphous SiO₂/largely crystalline HfO₂ with an oxide layer of 50% Ho and 50% W", "family": "dipole layers between amorphous silica and largely crystalline hafnia", "design": {"dopant": "W", "codopant": "Ho", "share": 50}, "added_cations_1e14_per_cm2": {"Ho": 3.63, "W": 3.63}, "method": "Learned potentials made this structure. NEP89 quenched the two films, and PET-MAD relaxed them, and then, with every mass set to 25 u, melted the middle of the stack at 5000 K, held it at 3200 K for 4.5 ps, cooled it to 1400 K in 9 ps and then to 100 K, and relaxed it. r²SCAN in our DFT code at 500 eV (PAW, Γ point, dipole correction) then relaxed it for up to 12 steps, towards 0.12 eV/Å. Atoms tagged 0 stayed where the potentials put them, and those tagged 2 moved as one body. The undoped stacks' and crystalline oxides' values were calculated beforehand in our DFT code, with the same PAW files. A threshold shift is the vacuum step of a blank, which is the same stack with a layer of HfO₂, less this stack's. The learned potential is poor for open 4f shells, so it melted Y in place of Ho, and only the DFT relaxation tells the two apart. There Ho is trivalent, with its 4f electrons held in the core, so their levels are left out of the gap.", "check_against_measurements": "This method missed its check: for six elements, differences between mean shifts were 0.32 V off, where 0.25 was allowed and predicting no change gives 0.44. That supports a large change's direction, and not its size. The other quantities are unchecked. No measured shift was compared for Ho. No measured shift was compared for W.", "limits": "There is no silicon channel, gate metal or fixed charge, and the layer was put at the interface by hand. The potentials have no explicit long-range electrostatics. PET-MAD's energies favour large dipoles more than r²SCAN's do, so it probably exaggerates differences between layers. The slab's free faces can set its gap. The melt's height is fixed by an assumed volume for each oxide, which the added thickness mostly repeats.", "note": "This is one small glass. Its step scatters from glass to glass by 0.6 to 1.2 V, depending on the layer, so only the mean of many is a prediction. A state's shares are as our DFT code divides it among the atoms, and another division would give other shares.", "caution": "Some of these results are doubtful; see the notes after them.", "zero_of_the_shifts": "The blank only adds HfO₂ to HfO₂, which should shift nothing, yet its vacuum step lies 0.26 ± 0.05 V from that of the stack with no layer, for an unknown cause. So the zero of these shifts is unsure by about that much, and those from the blank were mostly more negative than the measured ones. This layer's mean shift is negative from the blank and positive from the stack with no layer, so the calculation doesn't show which way it moves a threshold.", "threshold_shift_of_all_cells_V": {"mean": -0.226, "standard_error": 0.082, "cells": 126, "mean_from_the_stack_with_no_layer": 0.037}, "r2SCAN": {"vacuum_step_hafnia_less_silica_eV": -1.926, "slab_gap_eV": 1.99, "highest_filled_state_shares": {"O": 0.95, "Si": 0.02, "Hf": 0.0, "Ho": 0.03, "W": 0.0}, "lowest_empty_state_shares": {"O": 0.36, "Si": 0.0, "Hf": 0.06, "Ho": 0.0, "W": 0.58}, "threshold_shift_V": 0.23, "largest_force_left_eV_per_angstrom": 0.108, "dopants": {"Ho": {"effective_coordination_number": 4.51, "oxygen_bond_angstrom": 2.214, "share_of_its_oxygens_on_Si": 0.33, "share_of_its_oxygens_on_Hf": 0.33}, "W": {"effective_coordination_number": 4.37, "oxygen_bond_angstrom": 1.834, "share_of_its_oxygens_on_Si": 0.05, "share_of_its_oxygens_on_Hf": 0.53}}, "Si_O_Si_bridges": 45, "oxygens_on_one_Si": 6, "O_O_bonds": 0}, "structure_from_the_learned_potentials": {"cell_angstrom": [10.5, 10.5, 30.0], "elements": "O O O O O Si Si O O O O O O O Si O O Si O O O Si Si Si Si O O Si O O O Si O Si O O O O O O O Si O O O Si O Si O O Si Si O O Si O Si O O Si Si O O O Si O Si O O Si O Si O O O O Hf Hf O Hf Hf O O O O O O O O Hf O O Hf Hf O Hf O Hf Hf O O O Hf O Hf Hf O Hf O Hf O O O O Hf O Hf Hf O Hf O Hf O Hf O O O O O O O O O O O O O O O Hf Hf Hf O O O O O O Ho O Ho W O O O O O W Ho O W O O O O W O O Ho O", "tags": "00010000110000011110000101110100111110010010011010111110110100111001111021121221221111122221212221111121122211212212122211121112221211222121211211111111111111111111111111", "positions_angstrom": [[8.595, 2.858, 5.325], [7.49, 2.323, 7.635], [4.572, 2.184, 7.92], [5.188, 6.499, 11.758], [8.938, 7.068, 8.576], [7.246, 3.088, 6.226], [4.482, 1.883, 6.33], [7.182, 4.684, 6.509], [7.602, 3.315, 12.021], [4.852, 0.203, 9.468], [0.291, 10.341, 7.99], [3.583, 8.041, 5.873], [9.866, 8.601, 6.283], [5.073, 6.066, 6.437], [10.054, 2.414, 5.927], [9.966, 4.116, 12.015], [2.557, 6.187, 12.126], [4.812, 1.804, 9.462], [3.615, 2.347, 10.429], [5.875, 2.416, 5.646], [7.478, 7.368, 6.475], [3.532, 6.531, 6.477], [8.811, 2.454, 8.557], [5.68, 8.046, 11.411], [6.568, 6.095, 7.012], [8.812, 3.681, 9.574], [2.355, 10.358, 10.29], [3.729, 2.589, 12.046], [2.935, 6.519, 7.998], [3.59, 5.119, 9.955], [10.207, 0.818, 5.589], [3.209, 9.513, 6.461], [3.968, 4.154, 12.327], [1.122, 9.661, 11.08], [1.126, 10.188, 12.608], [0.243, 1.485, 14.358], [8.928, 1.127, 9.437], [2.65, 5.409, 5.663], [6.499, 6.269, 8.633], [6.228, 2.245, 10.139], [4.184, 0.282, 6.085], [2.167, 3.931, 6.204], [1.09, 5.724, 9.915], [8.343, 9.506, 8.102], [10.048, 2.59, 7.537], [7.688, 6.75, 9.645], [5.161, 1.991, 12.498], [9.527, 10.202, 8.999], [8.151, 5.731, 10.809], [0.786, 3.398, 5.501], [3.91, 5.523, 11.51], [1.612, 0.821, 13.732], [10.136, 9.696, 10.408], [4.353, 8.537, 10.548], [1.258, 6.617, 11.286], [2.064, 4.099, 7.839], [3.648, 9.651, 9.585], [2.492, 1.964, 12.883], [1.741, 9.798, 5.865], [8.671, 4.216, 11.09], [8.673, 8.107, 7.307], [3.147, 9.31, 8.063], [1.495, 8.115, 10.836], [6.142, 8.919, 12.712], [6.863, 10.225, 13.534], [3.262, 2.797, 5.8], [2.335, 5.307, 8.91], [7.008, 7.986, 10.447], [7.325, 0.728, 12.27], [6.586, 2.048, 11.727], [8.219, 10.103, 14.427], [0.245, 10.005, 6.399], [3.858, 2.622, 24.608], [2.486, 2.582, 20.866], [4.927, 4.523, 14.934], [1.417, 2.621, 24.669], [8.734, 0.744, 20.436], [2.566, 4.371, 24.243], [9.066, 7.87, 22.654], [0.987, 9.714, 19.233], [10.478, 6.12, 23.144], [9.107, 9.626, 24.605], [4.879, 6.102, 20.937], [2.388, 9.661, 20.83], [10.2, 0.966, 19.054], [4.926, 9.65, 20.991], [2.198, 0.911, 18.95], [9.106, 2.625, 24.607], [6.665, 2.623, 24.662], [2.565, 0.87, 24.242], [6.346, 0.873, 22.844], [4.878, 9.537, 16.988], [7.812, 4.372, 24.236], [3.675, 4.335, 20.544], [1.417, 9.619, 24.667], [10.48, 2.622, 23.138], [9.069, 0.879, 22.651], [1.048, 2.542, 19.487], [3.649, 0.807, 20.512], [6.392, 5.537, 17.11], [5.006, 4.326, 19.02], [10.358, 7.717, 19.206], [2.565, 7.869, 24.244], [7.653, 9.474, 20.296], [9.284, 7.791, 17.33], [5.228, 6.123, 23.134], [6.342, 4.373, 22.845], [7.813, 7.872, 24.236], [5.26, 7.844, 19.034], [6.287, 2.542, 19.195], [3.818, 0.873, 22.657], [0.06, 9.414, 17.266], [6.666, 6.123, 24.66], [3.859, 9.625, 24.614], [8.794, 7.802, 20.57], [3.817, 7.877, 22.657], [3.72, 8.062, 20.459], [7.815, 0.873, 24.234], [1.094, 0.872, 22.853], [10.481, 9.62, 23.138], [10.239, 5.988, 20.935], [8.811, 4.288, 20.574], [9.741, 7.481, 15.254], [5.228, 2.622, 23.135], [4.986, 2.645, 20.937], [7.636, 6.03, 20.853], [10.239, 2.658, 21.027], [1.092, 4.373, 22.857], [1.419, 6.12, 24.675], [3.861, 6.123, 24.611], [10.154, 9.617, 20.934], [6.666, 9.623, 24.662], [7.612, 4.254, 18.917], [5.034, 0.871, 18.957], [9.063, 4.378, 22.652], [3.815, 4.376, 22.654], [9.107, 6.122, 24.616], [7.87, 7.327, 18.756], [1.094, 7.867, 22.856], [6.315, 9.656, 18.485], [5.227, 9.623, 23.139], [6.302, 6.041, 19.248], [9.03, 5.649, 17.036], [6.344, 7.874, 22.845], [3.786, 5.886, 17.066], [7.685, 2.516, 20.738], [7.526, 0.953, 18.679], [0.405, 4.936, 14.714], [4.339, 0.898, 15.911], [5.766, 0.372, 14.51], [9.554, 3.282, 13.929], [0.514, 6.654, 14.348], [7.871, 9.265, 17.149], [2.584, 8.482, 18.695], [3.704, 2.916, 16.794], [1.102, 6.389, 17.618], [2.347, 6.333, 20.386], [4.741, 4.394, 16.62], [3.34, 7.944, 16.803], [0.151, 6.762, 12.524], [7.921, 4.293, 16.63], [2.546, 0.22, 14.903], [8.96, 2.747, 16.469], [2.025, 7.337, 14.928], [6.309, 3.051, 17.025], [0.938, 5.834, 19.268], [7.853, 4.492, 14.878], [2.16, 4.306, 19.088], [9.137, 0.384, 16.208], [10.283, 4.314, 19.07]]}, "structure_after_r2SCAN": {"cell_angstrom": [10.5, 10.5, 30.0], "elements": "O O O O O Si Si O O O O O O O Si O O Si O O O Si Si Si Si O O Si O O O Si O Si O O O O O O O Si O O O Si O Si O O Si Si O O Si O Si O O Si Si O O O Si O Si O O Si O Si O O O O Hf Hf O Hf Hf O O O O O O O O Hf O O Hf Hf O Hf O Hf Hf O O O Hf O Hf Hf O Hf O Hf O O O O Hf O Hf Hf O Hf O Hf O Hf O O O O O O O O O O O O O O O Hf Hf Hf O O O O O O Ho O Ho W O O O O O W Ho O W O O O O W O O Ho O", "tags": "00010000110000011110000101110100111110010010011010111110110100111001111021121221221111122221212221111121122211212212122211121112221211222121211211111111111111111111111111", "positions_angstrom": [[8.595, 2.858, 5.325], [7.49, 2.323, 7.635], [4.572, 2.184, 7.92], [5.117, 6.403, 11.767], [8.938, 7.068, 8.576], [7.246, 3.088, 6.226], [4.482, 1.883, 6.33], [7.182, 4.684, 6.509], [7.609, 3.208, 11.929], [4.851, 0.162, 9.495], [0.291, 10.341, 7.99], [3.583, 8.041, 5.873], [9.866, 8.601, 6.283], [5.073, 6.066, 6.437], [10.054, 2.414, 5.927], [9.966, 3.932, 11.907], [2.472, 6.19, 12.064], [4.77, 1.764, 9.444], [3.558, 2.275, 10.401], [5.875, 2.416, 5.646], [7.478, 7.368, 6.475], [3.532, 6.531, 6.477], [8.811, 2.454, 8.557], [5.616, 7.935, 11.354], [6.568, 6.095, 7.012], [8.766, 3.725, 9.499], [2.354, 10.304, 10.293], [3.654, 2.482, 12.022], [2.935, 6.519, 7.998], [3.578, 5.097, 9.939], [10.207, 0.818, 5.589], [3.209, 9.513, 6.461], [3.712, 4.066, 12.28], [1.108, 9.561, 11.008], [1.121, 9.95, 12.562], [0.25, 1.208, 14.301], [8.95, 1.138, 9.454], [2.65, 5.409, 5.663], [6.499, 6.269, 8.633], [6.178, 2.251, 10.087], [4.184, 0.282, 6.085], [2.167, 3.931, 6.204], [1.038, 5.63, 9.836], [8.343, 9.506, 8.102], [10.048, 2.59, 7.537], [7.696, 6.715, 9.643], [5.131, 1.973, 12.451], [9.527, 10.202, 8.999], [8.143, 5.694, 10.819], [0.786, 3.398, 5.501], [3.82, 5.453, 11.505], [1.623, 0.565, 13.674], [10.104, 9.662, 10.399], [4.317, 8.43, 10.474], [1.205, 6.571, 11.145], [2.064, 4.099, 7.839], [3.642, 9.609, 9.576], [2.471, 1.745, 12.843], [1.741, 9.798, 5.865], [8.654, 4.165, 11.036], [8.673, 8.107, 7.307], [3.147, 9.31, 8.063], [1.45, 8.036, 10.623], [6.017, 8.834, 12.645], [6.881, 10.082, 13.359], [3.262, 2.797, 5.8], [2.335, 5.307, 8.91], [6.983, 7.921, 10.458], [7.26, 0.634, 12.113], [6.538, 1.995, 11.653], [8.305, 9.815, 14.069], [0.245, 10.005, 6.399], [3.577, 1.969, 24.031], [2.207, 1.934, 20.292], [4.737, 3.852, 14.529], [1.135, 1.968, 24.091], [8.496, 0.174, 19.886], [2.284, 3.717, 23.666], [8.785, 7.217, 22.077], [0.719, 9.1, 18.661], [10.196, 5.467, 22.567], [8.825, 8.972, 24.027], [4.608, 5.46, 20.393], [2.12, 9.031, 20.278], [9.904, 0.378, 18.408], [4.66, 9.007, 20.381], [1.922, 0.268, 18.393], [8.825, 1.972, 24.03], [6.383, 1.97, 24.084], [2.283, 0.217, 23.665], [6.064, 0.22, 22.266], [4.829, 8.912, 16.474], [7.53, 3.719, 23.658], [3.358, 3.708, 19.978], [1.135, 8.966, 24.09], [10.198, 1.969, 22.561], [8.787, 0.226, 22.073], [0.788, 1.917, 18.898], [3.386, 0.174, 19.924], [6.052, 4.983, 16.652], [4.692, 3.718, 18.485], [9.998, 7.046, 18.665], [2.284, 7.216, 23.667], [7.391, 8.933, 19.887], [8.961, 7.273, 16.805], [4.946, 5.47, 22.557], [6.06, 3.72, 22.267], [7.531, 7.218, 23.659], [4.833, 7.164, 18.418], [6.007, 1.919, 18.673], [3.537, 0.22, 22.079], [-0.195, 8.812, 16.785], [6.384, 5.47, 24.082], [3.577, 8.972, 24.036], [8.477, 7.228, 20.034], [3.535, 7.223, 22.08], [3.396, 7.431, 19.892], [7.534, 0.22, 23.656], [0.812, 0.218, 22.275], [10.199, 8.967, 22.56], [9.971, 5.345, 20.394], [8.543, 3.668, 20.015], [9.408, 6.941, 14.816], [4.946, 1.969, 22.558], [4.703, 1.995, 20.371], [7.391, 5.44, 20.257], [9.961, 1.982, 20.438], [0.81, 3.72, 22.28], [1.137, 5.467, 24.098], [3.58, 5.47, 24.034], [9.902, 9.008, 20.347], [6.385, 8.97, 24.085], [7.293, 3.656, 18.42], [4.727, 0.291, 18.323], [8.782, 3.725, 22.074], [3.533, 3.723, 22.077], [8.825, 5.469, 24.038], [7.376, 6.98, 18.244], [0.812, 7.214, 22.278], [6.159, 8.935, 17.984], [4.946, 8.97, 22.561], [5.982, 5.449, 18.736], [8.663, 5.16, 16.698], [6.062, 7.22, 22.268], [3.428, 5.307, 16.526], [7.412, 1.908, 20.207], [7.252, 0.331, 18.161], [0.339, 4.537, 14.411], [4.36, 0.458, 15.786], [5.943, 0.278, 14.458], [9.492, 2.883, 13.69], [0.343, 6.258, 14.045], [7.662, 8.777, 16.606], [2.265, 7.849, 18.134], [3.338, 2.377, 16.411], [0.769, 5.739, 17.07], [2.078, 5.689, 19.804], [4.397, 3.816, 16.194], [3.28, 7.418, 16.35], [0.004, 6.604, 12.26], [7.609, 3.78, 16.215], [2.586, -0.119, 14.758], [8.708, 2.295, 16.122], [1.754, 7.068, 14.703], [6.003, 2.475, 16.568], [0.624, 5.215, 18.713], [7.683, 4.033, 14.48], [1.858, 3.678, 18.54], [8.968, -0.022, 15.961], [9.991, 3.687, 18.506]]}, "notes_on_the_results": {"known_limit": "Where our DFT code holds a lanthanide's 4f shell in the core, it uses pslibrary's PAW files with an added f projector. That projector was set by agreement with VASP, so a repeat in VASP isn't wholly independent. "}, "run_times": ["melt and quench of 2 cells with the learned potential PET-MAD, 64 runs (170 atoms): 2,266 to 6,085 s each on 4 vCPUs (AMD EPYC, Intel Xeon).", "r²SCAN relaxation in our DFT code, 127 runs (170 atoms): 151 to 2,371 s each on 16 vCPUs (AMD EPYC, Intel Xeon).", "HSE06 single point in our DFT code, 4 runs (170 atoms): 523 to 592 s each on 16 vCPUs (AMD EPYC)."]}